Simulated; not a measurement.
{"formula": "K2UTe2Se", "space_group": "C2/m", "property": "Bader charges", "method": {"name": "r²SCAN+rVV10, with Bader's analysis of the density", "program": "our DFT code", "known_error": "In our tests on over 100 crystals, our DFT code's and VASP's mean charges of an element differed by 0.01 e in the median, and by about 0.3 e at most, in perchlorates, where our DFT code's match a calculation with all the electrons."}, "notes": ["A Bader charge is not an oxidation state: in a salt it's usually smaller, and in an alloy it also counts how the atoms share the space.", "Our own script averages the atoms' charges, and gives any maximum of the density on a bond between two like atoms of a non-metal or metalloid to those atoms.", "Electrons between the atoms, as in an electride, count as an atom's unless the density has a maximum there.", "The values leave out spin–orbit coupling.", "The remaining notes are on the crystal's structure and ground state.", "A partly filled 5f shell has several states in r²SCAN, and a calculation can end in one that is up to 0.1 eV per atom above the lowest, with another gap and another ranking of the magnetic orders. In our tests, r²SCAN's volumes for metals with moments on uranium ran from 4% too small to 7% too large.", "DFT can miss strong correlation in the 5f bands of uranium, so the real states at the Fermi level may be quite different.", "The ground state's two gaps alone don't show whether spin–orbit coupling has inverted the bands.", "r²SCAN+rVV10 can give a metal moments that are too large, or that the real one lacks, and can choose the wrong order."], "caution": "The crystal's structure or ground state is in some doubt; see the notes after the results.", "values": {"mean_charges_e": {"K": 0.79, "U": 1.85, "Te": -1.12, "Se": -1.19}, "mean_basin_volumes_Å3": {"K": 22.1, "U": 22.7, "Te": 50.4, "Se": 40.9}}, "structure": {"cell": {"a": 7.893, "b": 13.492, "c": 8.248, "beta": 108.22}, "sites": [["K", "2a", 0, 0, 0], ["K", "2d", 0, 0.5, 0.5], ["K", "4g", 0, 0.3571, 0], ["U", "4h", 0, 0.1588, 0.5], ["Te", "8j", 0.2436, 0.185, 0.2755], ["Se", "4i", 0.1953, 0, 0.7019]], "relaxed_in": "r²SCAN+rVV10", "starting_structure": "a calculated one, made by putting other elements into a structure from the Materials Project or the Crystallography Open Database and relaxing it with the learned potential PET-OMat"}, "ground_state": {"method": "r²SCAN+rVV10", "program": "our DFT code", "energy_above_hull_meV_per_atom": 1, "magnetic_order": "ferromagnetic", "kind_of_order_is_decided_in_this_method": false}, "notes_on_the_results": {"notes": ["The remaining notes are on the crystal's structure and ground state.", "The ground state's moments on uranium are the spins alone, without the orbital moments that spin–orbit coupling brings. The real moments on uranium, and their order, may be quite different, and in many such metals they vanish.", "The magnetic order is undecided, since an order that lay near or below parallel spins in rougher runs has no final run on this structure.", "The gap depends on the magnetic order: on the k-points of the final runs in r²SCAN+rVV10, an order with opposed spins at +18.7 meV per U has a gap of about 0.4 eV, where the given order has none.", "The ground state's bands, in r²SCAN+rVV10, touch or overlap only slightly, and that functional can close a real gap."]}, "run_times": {"this_property": ["Our DFT code, r²SCAN+rVV10 single point with Bader charges (24 atoms, 120 k-points, spin-polarised): 13 min on 16 vCPUs (Intel Xeon)."]}}